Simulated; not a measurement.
{"material": "amorphous Tm₀.₇La₀.₃O₁.₅ on GaN", "family": "amorphous insulators on GaN and silicon carbide", "design": {"channel": "GaN", "host": "Tm", "guest": "La", "share": 0.3, "nitrogen": 0}, "what": "one cell of amorphous Tm₀.₇La₀.₃O₁.₅", "formula": "La12Tm28O60", "method": "Quenched from the melt with the learned potential PET-MAD, which also gave the vibrations, and relaxed with its cell in r²SCAN (our DFT code). The gap with vibrations is from one snapshot, so its difference from the gap at rest is noisy. A gap is at Γ. It passes over one filled level for every 20 anions, and up to as many empty ones that are spread over fewer than ten atoms. The optical permittivity is from r²SCAN in VASP.", "check_against_measurements": {"summary": "Barriers for holes were compared with 18 photoemission values from three groups, mostly of simple oxides on GaN. A change of insulator within one group's values was 0.63 eV off, against 1.03 eV for predicting no change, but among the metal oxides alone it was hardly better than predicting no change. Barriers for electrons failed the same check (1.6 eV off, no better than no change), and oxynitrides, the interface's own dipole and the other properties are unchecked.", "properties": {"barrier for holes": {"bar": "missed, with an error in a change of 0.63 eV, where 0.5 was allowed and predicting no change gives 1.03", "least_change_taken_as_resolved": "0.65 eV"}}, "failed": {"barrier for electrons": "an error in a change of 1.63 eV, against a bar of 0.50 and 1.60 for predicting no change"}}, "known_limit": "Against 12 measured cases on GaN and SiC, ten of this method's conduction edges were within about 0.8 eV, as often high as low. MgO's was about 3 eV too low, and that of an oxide of Al and Ti 1.5 eV too high. So a change in the barrier for electrons between insulators was no better than predicting none. Where our DFT code holds a lanthanide's 4f shell in the core, it uses pslibrary's PAW files with an added f projector. That projector was set by agreement with VASP, so a repeat in VASP isn't wholly independent.", "caveats": ["The learned potential treated Tm as Lu. DFT has Tm with its 4f shell in the core, so the edges leave out any 4f levels.", "By our own rule, a cell is partly crystallised if its cations' strongest Bragg peak is over half a perfect crystal's. Glassy ones have 0.15 to 0.4 of it, and some lie between.", "The hybrid's gaps of these glasses can miss those of real films by about 2 eV either way. Silica's is 9.9 eV against a measured 8.9 (Afanas'ev and Stesmans, 2000), and MgO's barriers on GaN are 2.3 eV for holes and 0.1 for electrons, against a measured 1.2 and 2.8 (Supardan and colleagues, 2019)."], "quench_ps": 13.8, "partly_crystallised": false, "density_g_cm3": 7.671, "optical_permittivity_zz": 3.763, "gap_ev": {"r2scan": 3.843, "hse06": 4.866, "dielectric_dependent_pbe0": 5.742, "dielectric_dependent_pbe0_with_vibrations": 5.467}, "cations": {"La": {"anions_around": 6.417, "median_bond_angstrom": 2.468}, "Tm": {"anions_around": 5.679, "median_bond_angstrom": 2.207}}, "largest_force_left_ev_angstrom": 0.026, "structure_from_learned_potential": {"lattice_angstrom": [[11.599, 0.0, 0.0], [0.0, 11.599, 0.0], [0.0, 0.0, 11.599]], "sites_fractional": [["La", 0.6753, 0.4776, 0.63], ["La", 0.1022, 0.1418, 0.2072], ["La", 0.9239, 0.6276, 0.8524], ["Tm", 0.772, 0.2887, 0.3548], ["Tm", 0.1019, 0.7763, 0.6653], ["O", 0.7499, 0.4672, 0.285], ["O", 0.8663, 0.1334, 0.3192], ["Tm", 0.0914, 0.3807, 0.0209], ["O", 0.7876, 0.0769, 0.9501], ["O", 0.9441, 0.2712, 0.091], ["O", 0.7595, 0.6489, 0.7373], ["O", 0.9392, 0.6803, 0.237], ["O", 0.2137, 0.2394, 0.0469], ["La", 0.8373, 0.8187, 0.1194], ["O", 0.1463, 0.3863, 0.5796], ["O", 0.7788, 0.1627, 0.7285], ["O", 0.4627, 0.9141, 0.0552], ["O", 0.248, 0.061, 0.5964], ["Tm", 0.1436, 0.1753, 0.7929], ["O", 0.0537, 0.599, 0.6973], ["Tm", 0.4484, 0.4695, 0.8382], ["O", 0.3123, 0.5753, 0.745], ["La", 0.261, 0.442, 0.4098], ["O", 0.688, 0.9122, 0.7661], ["Tm", 0.1684, 0.2007, 0.509], ["O", 0.9635, 0.9843, 0.1363], ["Tm", 0.3992, 0.6745, 0.6211], ["Tm", 0.6059, 0.7352, 0.811], ["O", 0.9213, 0.3486, 0.4461], ["O", 0.4399, 0.1947, 0.1551], ["O", 0.9461, 0.5081, 0.0287], ["O", 0.8975, 0.6409, 0.4905], ["O", 0.2752, 0.8128, 0.583], ["Tm", 0.3604, 0.0912, 0.0172], ["O", 0.9398, 0.8255, 0.7421], ["Tm", 0.4191, 0.2369, 0.6827], ["Tm", 0.6301, 0.9821, 0.9539], ["Tm", 0.3339, 0.3502, 0.1432], ["O", 0.709, 0.256, 0.1773], ["O", 0.5449, 0.3576, 0.7292], ["Tm", 0.993, 0.4904, 0.5446], ["O", 0.1786, 0.809, 0.3043], ["O", 0.4771, 0.6416, 0.9398], ["O", 0.4318, 0.4024, 0.2918], ["O", 0.3561, 0.2697, 0.5176], ["Tm", 0.8234, 0.1094, 0.1356], ["Tm", 0.221, 0.9314, 0.4496], ["Tm", 0.3004, 0.6983, 0.8911], ["O", 0.7205, 0.3747, 0.9699], ["O", 0.2974, 0.3215, 0.7877], ["Tm", 0.8596, 0.9981, 0.7761], ["O", 0.057, 0.3323, 0.8478], ["O", 0.4866, 0.068, 0.6732], ["La", 0.1045, 0.9255, 0.9677], ["O", 0.6803, 0.7928, 0.9737], ["O", 0.5993, 0.0526, 0.4272], ["O", 0.9838, 0.7583, 0.993], ["O", 0.8277, 0.0034, 0.5762], ["O", 0.2722, 0.0545, 0.8573], ["Tm", 0.1715, 0.4563, 0.7556], ["Tm", 0.9215, 0.9909, 0.4203], ["Tm", 0.3422, 0.9519, 0.7169], ["O", 0.6754, 0.7069, 0.2059], ["O", 0.2426, 0.7655, 0.0518], ["O", 0.3975, 0.5749, 0.4708], ["O", 0.0106, 0.0727, 0.8634], ["La", 0.5256, 0.5725, 0.3266], ["Tm", 0.0398, 0.7232, 0.3834], ["Tm", 0.3156, 0.8657, 0.1951], ["Tm", 0.578, 0.2711, 0.0414], ["O", 0.2238, 0.0071, 0.1145], ["O", 0.1701, 0.5471, 0.9319], ["O", 0.0957, 0.0636, 0.3978], ["O", 0.8068, 0.8469, 0.3714], ["O", 0.114, 0.5717, 0.4285], ["O", 0.6986, 0.2605, 0.5198], ["O", 0.6934, 0.9742, 0.1472], ["O", 0.5273, 0.1316, 0.9393], ["O", 0.0386, 0.1741, 0.6392], ["Tm", 0.6535, 0.087, 0.6011], ["La", 0.4361, 0.1734, 0.3574], ["La", 0.1065, 0.6356, 0.1188], ["Tm", 0.8168, 0.4124, 0.117], ["O", 0.6548, 0.6433, 0.4743], ["O", 0.4512, 0.7442, 0.2437], ["O", 0.5396, 0.5896, 0.7129], ["O", 0.0374, 0.8566, 0.509], ["O", 0.1975, 0.828, 0.8098], ["O", 0.8655, 0.4037, 0.6854], ["La", 0.6035, 0.9015, 0.3126], ["La", 0.8, 0.787, 0.5903], ["O", 0.232, 0.2464, 0.3211], ["La", 0.8578, 0.2692, 0.8721], ["Tm", 0.7878, 0.6384, 0.3398], ["Tm", 0.8788, 0.2453, 0.5944], ["Tm", 0.5371, 0.7433, 0.0785], ["O", 0.4397, 0.8003, 0.762], ["O", 0.3685, 0.9781, 0.3403], ["O", 0.1841, 0.4581, 0.171], ["O", 0.4495, 0.3963, 0.0093]]}, "structure_after_r2scan": {"lattice_angstrom": [[11.848, -0.234, -0.205], [-0.234, 11.403, -0.165], [-0.205, -0.165, 11.798]], "sites_fractional": [["La", 0.6676, 0.4718, 0.6391], ["La", 0.1218, 0.1308, 0.201], ["La", 0.9195, 0.6172, 0.8437], ["Tm", 0.7455, 0.2746, 0.3615], ["Tm", 0.0977, 0.7803, 0.6625], ["O", 0.7174, 0.4584, 0.2859], ["O", 0.8396, 0.1084, 0.3253], ["Tm", 0.0928, 0.3766, 0.0173], ["O", 0.8071, 0.0843, 0.9463], ["O", 0.9572, 0.2758, 0.1016], ["O", 0.7495, 0.6459, 0.7484], ["O", 0.9164, 0.6268, 0.2231], ["O", 0.2173, 0.2395, 0.0265], ["La", 0.8446, 0.8093, 0.1232], ["O", 0.1047, 0.3659, 0.5861], ["O", 0.7986, 0.1553, 0.7169], ["O", 0.4683, 0.9062, 0.0761], ["O", 0.2412, 0.114, 0.6604], ["Tm", 0.18, 0.1764, 0.8322], ["O", 0.0532, 0.5995, 0.6947], ["Tm", 0.4428, 0.4684, 0.8357], ["O", 0.3047, 0.577, 0.7432], ["La", 0.2444, 0.4476, 0.3916], ["O", 0.6997, 0.9068, 0.7841], ["Tm", 0.1579, 0.1958, 0.5172], ["O", 0.9772, 0.9861, 0.1268], ["Tm", 0.3919, 0.6772, 0.6271], ["Tm", 0.6023, 0.7329, 0.8206], ["O", 0.894, 0.3618, 0.4436], ["O", 0.442, 0.2085, 0.1541], ["O", 0.9494, 0.4943, 0.0079], ["O", 0.8902, 0.6492, 0.4887], ["O", 0.275, 0.8281, 0.5878], ["Tm", 0.3901, 0.0701, 0.0306], ["O", 0.9388, 0.8289, 0.7297], ["Tm", 0.4023, 0.2343, 0.6726], ["Tm", 0.6548, 0.9797, 0.9569], ["Tm", 0.3423, 0.3619, 0.1228], ["O", 0.7302, 0.2549, 0.1736], ["O", 0.5397, 0.3529, 0.7344], ["Tm", 0.9881, 0.5037, 0.5354], ["O", 0.1686, 0.792, 0.2895], ["O", 0.4734, 0.6463, 0.9368], ["O", 0.4123, 0.4053, 0.2905], ["O", 0.3454, 0.2788, 0.5128], ["Tm", 0.8462, 0.1161, 0.1335], ["Tm", 0.218, 0.9076, 0.4324], ["Tm", 0.2995, 0.6981, 0.8923], ["O", 0.7327, 0.3857, 0.9867], ["O", 0.3004, 0.3339, 0.7898], ["Tm", 0.8706, 0.0022, 0.7862], ["O", 0.058, 0.3214, 0.8427], ["O", 0.4839, 0.0709, 0.6513], ["La", 0.1111, 0.9191, 0.9683], ["O", 0.6839, 0.7843, 0.9856], ["O", 0.6056, 0.1255, 0.4014], ["O", 0.9827, 0.7527, 0.9934], ["O", 0.7587, 0.9695, 0.5251], ["O", 0.2972, 0.0443, 0.8768], ["Tm", 0.1627, 0.4539, 0.7548], ["Tm", 0.9411, 0.0014, 0.4405], ["Tm", 0.3444, 0.9553, 0.7223], ["O", 0.6627, 0.7253, 0.232], ["O", 0.2344, 0.768, 0.0458], ["O", 0.3805, 0.5848, 0.4701], ["O", 0.0339, 0.0624, 0.8541], ["La", 0.5109, 0.5792, 0.3363], ["Tm", 0.0139, 0.7254, 0.3681], ["Tm", 0.3219, 0.8529, 0.1949], ["Tm", 0.5913, 0.2808, 0.0517], ["O", 0.2413, 0.004, 0.1183], ["O", 0.1758, 0.5426, 0.9314], ["O", 0.1118, 0.0498, 0.39], ["O", 0.8582, 0.8407, 0.3378], ["O", 0.101, 0.5782, 0.4256], ["O", 0.7097, 0.2796, 0.5459], ["O", 0.7193, 0.9749, 0.1369], ["O", 0.5508, 0.1253, 0.9584], ["O", 0.9926, 0.1262, 0.5704], ["Tm", 0.6535, 0.1051, 0.5955], ["La", 0.4187, 0.1806, 0.3531], ["La", 0.1065, 0.6339, 0.1135], ["Tm", 0.8358, 0.423, 0.1363], ["O", 0.655, 0.6409, 0.4852], ["O", 0.4194, 0.6982, 0.215], ["O", 0.5288, 0.59, 0.7108], ["O", 0.0485, 0.8546, 0.5016], ["O", 0.2001, 0.8262, 0.8079], ["O", 0.8621, 0.4214, 0.7132], ["La", 0.6784, 0.953, 0.3253], ["La", 0.7826, 0.7781, 0.5989], ["O", 0.2103, 0.2506, 0.3335], ["La", 0.8537, 0.2872, 0.8767], ["Tm", 0.7722, 0.6284, 0.3416], ["Tm", 0.8913, 0.2698, 0.6015], ["Tm", 0.5408, 0.7381, 0.0893], ["O", 0.4434, 0.8091, 0.7665], ["O", 0.3592, 0.9755, 0.3428], ["O", 0.1883, 0.457, 0.167], ["O", 0.4654, 0.4033, 0.0062]]}, "run_times": ["r²SCAN and HSE06 on the channel's crystal in our DFT code (4 atoms): 11 s on 16 vCPUs (Intel Xeon).", "melt, quench and vibrations of the glass with PET-MAD, 6 runs (100 atoms): 1,461 to 2,116 s each on 4 vCPUs (AMD EPYC).", "r²SCAN relaxation of the glass in our DFT code, 6 runs (100 atoms): 151 to 669 s each on 16 vCPUs (AMD EPYC, Intel Xeon).", "levels of the glass in our DFT code, once with HSE06 and twice with dielectric-dependent PBE0, 6 runs (100 atoms): 406 to 1,435 s each on 16 vCPUs (Intel Xeon).", "melt and quench of the insulator on the channel with PET-MAD, 10 runs (277 atoms): 900 to 4,886 s each on 16 vCPUs (AMD EPYC).", "r²SCAN relaxation of the stack in our DFT code, 10 runs (367 atoms): 491 to 1,973 s each on 16 vCPUs (AMD EPYC, Intel Xeon)."]}